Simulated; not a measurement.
{"formula": "Co5Pt6Cu", "space_group": "Cmmm", "property": "magnetic ground state among collinear orders", "method": {"name": "r²SCAN", "program": "dft", "known_error": "On metals of V to Ni other than oxides and halides in our tests, it told rightly whether a magnet has a net moment or is an antiferromagnet in 82 of 96, made strong magnets' net moments 14% too large on average, and gave moments to 13 of 22 that have no magnetic order. Its competing phases and elements may have used any of our builds. Put on one zero, their energies agreed within 0.13 meV per atom in nine of ten, but about one magnetic run in fifty ended in another state."}, "notes": ["The moments are spins alone, and a site's is that within a sphere whose radius is about 0.4 of its atom's shortest bond.", "A label such as Co1 counts that element's sites, in the structure's order.", "The values with spin–orbit coupling rest on a further run, with no atom moved and the spins started along c. All the others leave it out.", "Moments that are too large can reverse the polarisation's sign, as they do in iron.", "r²SCAN puts the magnetic metals Cr, Fe and Co too low in energy beside many of their compounds, so one that has been made can seem unstable, most of all where that element is among its competing phases.", "In our tests r²SCAN made most magnetic metals' net moments too large, a few by over half. A weak moment can be several times too large, and even a large one may not be real."], "caution": "Some of these results are doubtful; see the notes after them.", "values": {"magnetic_order": "ferromagnetic", "kind_of_order_is_decided_in_this_method": true, "net_moment_μB_per_formula_unit": 12.64, "magnetisation_T": 0.91, "site_moments_μB": {"Co1": 2.22, "Co2": 2.21, "Co3": 2.23, "Pt1": 0.31, "Pt2": 0.37, "Cu": 0.07}, "spin_polarisation_at_fermi_level_percent": -56, "with_spin_orbit": {"sizes_of_spin_moments_μB": {"Co": 2.22, "Pt": 0.35}, "net_spin_moment_μB_per_formula_unit": 12.63}, "without_it_on_the_same_k_points": {"sizes_of_spin_moments_μB": {"Co": 2.23, "Pt": 0.35}, "net_spin_moment_μB_per_formula_unit": 12.73}, "list_of_orders": [{"order": "parallel spins", "energy_meV_per_magnetic_atom": 0}, {"order": "spins opposed in none of the Co3–Co3 pairs at 2.58 Å, half of the Co2–Co3 pairs at 3.69 Å and none of the Co1–Co2 pairs at 3.88 Å", "energy_meV_per_magnetic_atom": 32}, {"order": "spins opposed in none of the Co3–Co3 pairs at 2.58 Å, all of the Co2–Co3 pairs at 3.69 Å and none of the Co1–Co2 pairs at 3.88 Å", "energy_meV_per_magnetic_atom": 41}, {"order": "spins opposed in all of the Co3–Co3 pairs at 2.58 Å, half of the Co2–Co3 pairs at 3.69 Å and none of the Co1–Co2 pairs at 3.88 Å", "energy_meV_per_magnetic_atom": 91}]}, "structure": {"cell": {"a": 3.754, "b": 11.642, "c": 7.382}, "sites": [["Co", "2a", 0, 0, 0], ["Co", "4i", 0, 0.333, 0], ["Co", "4j", 0, 0.3262, 0.5], ["Pt", "4l", 0, 0.5, 0.2528], ["Pt", "8n", 0, 0.1664, 0.2477], ["Cu", "2d", 0, 0, 0.5]], "relaxed_in": "r²SCAN", "starting_structure": "a calculated one from the Alexandria database"}, "ground_state": {"method": "r²SCAN", "program": "dft", "energy_above_hull_meV_per_atom": 14}, "notes_on_the_results": {"notes": ["By their coarse meshes of k-points, the list's energies can be several meV off.", "The polarisation is averaged over about 0.1 eV, and is negative since it favours the minority spin.", "This is the lowest state found from 28 collinear starts. The list's distances and energies, per Co, are from rougher runs with fewer k-points, on the structure relaxed from parallel spins. With the two compared states relaxed and with the full k-points, the best other state (spins opposed in none of the Co3–Co3 pairs at 2.58 Å, all of Co2–Co3 at 3.69 Å and none of Co1–Co2 at 3.88 Å) lies 21 meV per Co higher. The list leaves out further states, from +52 up.", "The best other state, which lay at +41 meV per Co in the rougher runs, has relaxed into a structure that differs from the ground state's by a strain of up to 2.1% and shifts of up to 0.08 Å. A start with parallel spins that is relaxed from there reaches no clearly lower form."]}}